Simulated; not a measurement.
{"formula": "Sr2ScSbO6", "space_group": "P2_1/c", "property": "point defect", "of": {"defect": "Sr vacancy"}, "method": {"name": "r²SCAN supercell at one k-point, searched from several starting structures in PBEsol, corrected for its size, and set against HSE06's band edges", "program": "VASP 6.6.1, with our DFT code for the band edges and the permittivity, and pydefect 0.10.1 for the correction", "known_error": "This sort of defect wasn't checked systematically, but donors' levels deeper than 0.1 eV were 0.4 eV from measured ones on average, and anion vacancies' 0.6 eV, and localised holes were up to 0.8 eV too deep; formation energies were 0.5 eV off for Schottky and Frenkel pairs, nearly all in halides, and a like calculation of neutral oxygen vacancies was 0.8 eV off."}, "notes": ["Charges from +2 to −2 were calculated, in a supercell of 80 atoms whose images lie 11.4 Å apart. There, at one mean-value k-point, away from Γ, VASP relaxed 54 defect structures with PBEsol, and then, with r²SCAN, the best at each charge that the defect held. A relaxation stops, often at its first step in the second functional, once it is predicted to gain under 4 meV more in the first or 8 meV in the second, and that gain is counted. One that runs out of steps may have up to 50 meV left. The size correction (after Kumagai and Oba) uses a static permittivity of 18 to 21 by axis.", "The remaining notes are on the crystal's structure and ground state.", "The gap in r²SCAN is typically 20 to 30% too narrow, by our tests."], "caution": "Some of these results are doubtful; see the notes after them.", "values": {"host_band_gap_eV": 5.71, "stable_charges": null, "transition_levels": [{"charges": "0/-1", "above_valence_band_eV": null, "below_conduction_band_eV": null}, {"charges": "-1/-2", "above_valence_band_eV": 1.23, "below_conduction_band_eV": 4.48, "kind": "hole localised at the defect"}], "formation_energy_with_fermi_level_at_valence_band_top_eV": {"+2": 3.19, "+1": 3.53, "0": null, "-1": 4.79, "-2": 6.02}, "formation_energy_with_fermi_level_in_mid_gap_eV": 0.31, "growth_for_these_energies": {"favours_the_defect": "most", "chemical_potentials_from_elements_at_0_K_eV": {"Sr": -5.99}, "in_equilibrium_with": ["O₂ gas at 1000 K and 1 bar", "solid Sc₂O₃ from the Materials Project", "solid SrSb₂O₆ from the Materials Project"]}, "opposite_growth": {"chemical_potentials_from_elements_at_0_K_eV": {"Sr": -2.77}, "in_equilibrium_with": ["elemental Sb", "solid SrSc₂O₄ from the Materials Project", "solid SrO from the Materials Project"], "adds_to_formation_energy_eV": 3.22}, "unpaired_electrons": {"-1": 1, "-2": 0}, "capture_of_a_carrier": {"charge_before": -1, "captures": "electron", "zero_phonon_line_eV": 4.48, "relaxation_energy_eV": 1.15, "mean_phonon_energy_meV": 56, "huang_rhys_factor": 20.6, "classical_barrier_to_nonradiative_capture_eV": 2.41, "emission_peak_if_radiative_eV": 3.33, "emission_width_at_300_K_eV": 0.67}}, "structure": {"cell": {"a": 5.7, "b": 5.689, "c": 9.848, "beta": 125.3}, "sites": [["Sr", "4e", 0.254, 0.0167, 0.7503], ["Sc", "2a", 0, 0, 0], ["Sb", "2d", 0.5, 0, 0.5], ["O", "4e", 0.2001, 0.0074, 0.2568], ["O", "4e", 0.2641, 0.7212, 0.0296], ["O", "4e", 0.3098, 0.2333, 0.0297]], "relaxed_in": "r²SCAN", "starting_structure": "a calculated one from the Materials Project"}, "ground_state": {"method": "r²SCAN", "program": "our DFT code", "energy_above_hull_meV_per_atom": 0, "magnetic_order": "none"}, "notes_on_the_results": {"notes": ["Aligned by the mean electrostatic potential, HSE06's valence-band top lies 0.79 eV below r²SCAN's, and its conduction-band bottom 0.44 eV above r²SCAN's, whose gap is 4.47 eV with the supercell's settings. These values leave out spin–orbit coupling, which hardly changes the ground state's gap. Unless it is said below, a deep level stays put while those edges move, so its depth changes by that edge's shift.", "The level (0/−1) isn't given: a further hole may well be held like the one before it, but this method can't show how deeply. At the level (−1/−2) the hole is localised on a single O (one with 1 Sb, 1 Sc and 3 Sr neighbours). Its energy is taken from the orbital that it empties, in the distorted cell with that orbital filled, since r²SCAN would spread it out, and moves with the valence-band top from r²SCAN to HSE06.", "At a charge of −2, its 9 nearest O (at first 2.55 to 3.00 Å away) move about 0.15 Å outwards. At a charge of +1, with one unpaired electron and 88% of the atoms' spin on two O, one O atom nearby moves 1.1 Å towards the site, and then has 1 O at 1.34 Å, while one other O atom moves 1.1 Å towards the site. At a charge of +2, one O atom nearby moves 2.3 Å towards the site, and then has 2 O at 1.48 Å. At a charge of −1 the defect has the localised hole. 75% of its orbital is on one O, with 7% on another O nearby. The first O's bond to Sb, of 1.96 Å, lengthens by 0.07 Å, its bond to Sc, of 2.03 Å, lengthens by 0.18 Å, and its 3 bonds to Sr, of 2.69 to 2.95 Å, lengthen by between 0.04 and 0.23 Å.", "At a charge of −1 the defect can capture an electron from the conduction-band bottom, which frees 4.48 eV. The atoms then move, by 2.5 amu^½ Å in mass-weighted distance, and give 1.15 eV to phonons, so the emission peaks at 3.33 eV. Of that relaxation, 0.36 eV is the correction for the cell's size, mostly for the ions' polarisation beyond it. The motion and its forces are only those within the cell. By the forces that set off that motion, the phonons' mean energy is 56 meV, and so the Huang–Rhys factor is 21. That makes the band 0.60 eV wide at half its height in the cold, and 0.67 eV at 300 K. The two states' parabolas cross 2.4 eV up, which is the classical barrier to capture without light. Any error in HSE06's gap passes into these energies. Stiff modes rule the phonons' mean energy, so the Huang–Rhys factor is a lower bound. The electron is taken from its band's edge, though by this method it first traps itself in this crystal, by 0.66 eV, which would lower the zero-phonon line by as much. In our tests in GaN, this method's emission peaks were 0.15 to 0.9 eV too low.", "At a charge of 0 at least one starting structure didn't settle, or rearranged the whole cell, and is left out. At a charge of 0 or above, the vacancy's holes can bond the anions around it in many ways. So further starting structures brought those anions together, or moved one towards the empty site. The most promising new structures, if any, were also relaxed in r²SCAN, and count where it finds them clearly lower. A still lower one isn't ruled out.", "These further numbers aren't settled. By r²SCAN's own states, at +2, +1, 0, −1 and −2, without the trapped one, (+1/−2) lies 0.83 eV above the valence-band top, and the metastable (0/−1) lies 0.92 eV above the valence-band top. A carrier in a wide orbital is counted from its band edge there, and moves with it from r²SCAN to HSE06. The energy of so spread a hole depends on the cell. At its one k-point, the perfect crystal's highest filled level lies 0.10 eV below the valence-band top.", "By this method a hole also traps itself in the perfect crystal, by 0.47 eV, so no more than the rest of its depth binds it to the defect. Whether a charge more positive than 0 is stable isn't known, since that turns on an energy that this method can't give.", "These numbers aren't settled, and are only for information. The charges that came out stable are +2, +1, −1 and −2. With the Fermi level at the valence-band top, the formation energy came out at 4.69 eV or less at a charge of 0. A bound isn't a run's energy, but that of the next charge with a weakly bound carrier added. Counted from the valence-band top, the runs put the level (+2/+1) at 0.35 eV and the level (+1/−1) at 0.63 eV.", "O₂ is taken as no richer than at 1000 K and 1 bar, and all else is at 0 K. With the Fermi level less than 2.70 eV below the conduction-band bottom its energy is below zero, so it would form until it had pushed the Fermi level back.", "Only the nearest neighbours are listed, so longer bonds may be left out. HSE06 often makes so wide a gap too narrow, by a few tenths of an eV or, in the widest, by over 2 eV, so levels may lie further from one edge or both than is given, and one just inside the true gap may be missed. The edges' error also passes into the formation energies of charged states, and of those with a shallow or localised carrier."]}, "run_times": {"this_property": ["Our DFT code, r²SCAN single point (20 atoms, 36 k-points): 11 s on 4 vCPUs (Intel Xeon 6975P-C).", "Our DFT code, HSE06 single point with band energies (20 atoms, 24 k-points, bands at 3 k-points): 95 s on 16 vCPUs (Intel Xeon).", "Our DFT code, r²SCAN single point with band energies (20 atoms, 80 k-points, bands at 4 k-points): 30 s on 4 vCPUs (Intel Xeon).", "Our DFT code, r²SCAN DFPT Γ-point phonons, permittivity and Born charges with their ground state (20 atoms, 36 k-points, further k-points of its own for the field's response): 43 s on 16 vCPUs (AMD EPYC).", "pydefect, finite-size charge corrections, 41 runs: 2 to 4 s each on 4 vCPUs, summing to 1.7 min.", "Its runs, timed or not, include those on the perfect crystal, and any on an element, but not those behind its hull of competing phases."]}}